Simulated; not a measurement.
{"formula": "Mg", "space_group": "Im-3m", "property": "surface energy and work function", "of": {"face": "(1 0 0)", "termination": "Mg, with Mg at 1.78 Å beneath it as cut"}, "method": {"name": "r²SCAN on a slab", "program": "dft", "known_error": "In our r²SCAN tests, work functions were 0.2 eV too low on average and up to 0.7 (37 faces of 16 crystals), and five elements' mean surface energies within 21% of measurement; compounds' are untested."}, "notes": ["The surface stress is rough: in our test on one face of a metal, it went from 0.8 to 1.9 N/m with the mesh and the thickness.", "The cut breaks 47.4 Mg–Mg (3.08 to 3.56 Å) bonds per nm², for the two new faces together.", "The slab is bare and stoichiometric. A learned potential (PET-OMat) chose its cut and starting positions, from which r²SCAN relaxed it. A reconstruction may have been missed, and no other thickness was tried.", "The remaining notes are on the crystal's structure and ground state.", "A real form can lie above another if it is made at high pressure or temperature. DFT can also misrank two forms, as r²SCAN puts rutile above anatase, and hcp Co above bcc."], "values": {"surface_energy_J_per_m2": 0.8, "work_function_eV": 3.45, "tensile_surface_stress_averaged_over_directions_N_per_m": 1.1, "outer_atoms_move_out_from_slab_middle_A": {"Mg": -0.01}}, "measured": ["Measured on Mg (P63/mmc): mean surface energy 0.79 J/m².", "Measured on Mg (phase not stated): work function 3.66 eV (relatively uncertain value, photoemission).", "Measured on Mg (phase not stated): work function 3.66 eV (polycrystal or average over low-index faces).", "Measured on Mg (P63/mmc): work function 3.63 eV (contact potential)."], "structure": {"cell": {"a": 3.558}, "sites": [["Mg", "2a", 0, 0, 0]], "relaxed_in": "r²SCAN", "starting_structure": "a calculated one from the Materials Project", "slab": {"atoms": 9, "thickness_A": 16.0, "surface_cell": {"a": 3.56, "b": 3.56, "gamma": 90.0}}}, "ground_state": {"method": "r²SCAN", "program": "dft", "energy_above_hull_meV_per_atom": 29, "magnetic_order": "none"}, "notes_on_the_results": {"notes": ["Another cut of this face gives 0.84 J/m².", "The remaining notes are on the crystal's structure and ground state.", "The crystal lies 29 meV per atom above another structure of this formula, a measured one (COD 9012001) in space group P6_3/mmc."]}, "run_times": {"this_property": ["The learned potential PET-OMat, first guess at the structure, which DFT may not use (1 atom): 11 s on 4 vCPUs (AMD EPYC).", "The learned potential PET-OMat, screening and relaxations of candidate slabs, 3 runs (at most 112 atoms): from 26 s (1 face) to 71 s (7 faces) on 16 vCPUs (AMD EPYC), summing to 2.3 min.", "r²SCAN relaxation in a fixed cell (6 atoms, 144 k-points, cell with vacuum, 4 steps): 11 s on 4 vCPUs (AMD EPYC).", "r²SCAN relaxation in a fixed cell, 4 runs (cell with vacuum): from 7 s (9 atoms, 121 k-points, 3 steps) to 27 s (22 atoms, 48 k-points, 5 steps) on 16 vCPUs (AMD EPYC), summing to 65 s.", "r²SCAN single point, 7 runs: from 10 s (1 atom, 8,424 k-points) to 25 s (2 atoms, 4,736 k-points) on 4 vCPUs (AMD EPYC), summing to 2.0 min.", "r²SCAN single point, 3 runs (cell with vacuum): from 10 s (11 atoms, 198 k-points) to 25 s (22 atoms, 108 k-points) on 16 vCPUs (AMD EPYC), summing to 54 s.", "Together these used 78 vCPU-minutes.", "These runs were for 5 cuts of its faces together."]}}